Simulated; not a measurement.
{"material": "Hf on InAs(001)", "family": "semiconductors under one contact", "design": {"semiconductor": "InAs", "face": "(001)", "contact": "Hf"}, "name": "Hf on InAs(001)", "semiconductor": "InAs", "semiconductor_face": "(001)", "contact": "Hf", "contact_structure": "hcp", "contact_space_group": "P6_3/mmc", "spin": "none, so any magnetic order is left out", "terminating_element": null, "segregated_element": null, "method": "Periodic cells of alternating semiconductor and contact, each with two interfaces and its own orientation of the contact, which takes the strain. The learned potential PET-MAD chose each cell's endings and arrangement. Our DFT code then relaxed all but the semiconductor's middle in r²SCAN (PAW, 480 eV). A barrier joins r²SCAN's Fermi level to the bulk's HSE06 band edges through the electrostatic potential in that middle, with spin–orbit coupling in the valence edge. It and the interface energy are means of the cell's two interfaces. The interface energy is against the bulk semiconductor and the strained contact, whose strain energy is the learned potential's, at the chemical potentials given, and against the pure element for any added atoms. A relaxation has settled once its forces are under 0.12 eV/Å and the next step promises under 0.03 eV, or once they are under 0.35 eV/Å and two steps have gained under 0.03 eV.", "check_against_measurements": {"summary": "The calculated electron barriers were compared with 84 published values, for cleanly laid metals and a few silicides on 16 semiconductors, and their difference between two semiconductors under one contact was 0.42 eV off (root mean square), or 0.38 eV without two partly finished cases. Diamond, SiC, GaN and ZnO were then set aside, as their barriers had been 0.6 to 1.2 eV off in separate checks of changing the contact, and on the other eleven it was 0.30 eV off, against 0.58 eV for predicting none, with barriers that were 0.16 eV too low on average, and nearly 0.4 eV on ZnS, ZnTe and CdTe. The difference between two contacts on one III–V crystal was worse than predicting none, and so was that between two nitrides or other such compounds on Si or Ge. On Ge, counting a later comparison, six of the seven contacts that were calculated under 0.35 eV measure 0.49 to 0.60. The ordered alloys, InAs, GaSb, AlSb, AlP, BP, BAs, BeTe, CdSe, the polar faces of CdS, compound contacts on any of these but Si and Ge, hole barriers, interface energies and the effect of changing the face are unchecked.", "properties": {"electron barrier": {"bar": "missed, with an error in a change of 0.42 eV, against a bar of 0.40 and 1.50 for predicting no change, once two partly finished cases are counted", "least_change_taken_as_resolved": "0.45 eV"}}, "failed": {"a barrier's change between two contacts on one III–V crystal": "an error in a change of 0.22 eV, against a bar of 0.40 and 0.17 for predicting no change", "a barrier's change between two nitrides or other such compounds on Si or Ge": "an error in a change of 0.36 eV, against a bar of 0.40 and 0.26 for predicting no change"}}, "notes": ["arsenic's chemical potential is against its layers as r²SCAN relaxed them, which lie much further apart than in grey arsenic", "every interface is clean and at 0 K; the search lets the outer 3 to 4 Å of each crystal mix, which for a reactive metal can take up most or all of the contact, as that may be only 11 Å thick", "the search is short and can miss the lowest arrangement, and the barriers have no image lowering or band bending", "the k-mesh is shifted to leave out the zone's centre, so states at a band's very edge aren't sampled; a negative barrier means that the Fermi level lies in the band, and its size is rough", "VASP supplied the band edges' small steps from the k-mesh to the true extrema, and the spin–orbit shift"], "caution": "Some of these results are doubtful; see the notes after them.", "electron_barrier_eV": -0.45, "hole_barrier_eV": 0.7, "hse06_band_gap_eV": 0.25, "interface_energy_J_per_m2": -0.6, "values_are": "means over the cells", "cells_without_a_result": 0, "barrier_standard_error_eV": 0.07, "barrier_standard_error_is": "from the 0.14 eV by which such a contact's cells usually scatter", "chemical_potentials_against_the_elements_eV": {"In": -0.39, "As": -0.39, "Hf": 0.0}, "cells": [{"contact_face": "(10-11)", "contact_strains_percent": [3.5, -2.1], "area_angstrom2": 56.0, "formula": "As29Hf36In24", "electron_barrier_eV": -0.3, "hole_barrier_eV": 0.55, "interface_energy_J_per_m2": -0.76, "rough_electron_barriers_at_the_semiconductors_upper_and_lower_faces_from_the_field_in_its_middle_eV": [-0.42, -0.19], "k_mesh": [6, 4, 1], "largest_force_eV_per_angstrom": 0.064, "relaxation_settled": true, "thickest_mixed_layer_angstrom": 3.5, "contact_atoms": 36, "contact_atoms_over_3.6_angstrom_from_the_semiconductors": 14, "structure_from_the_learned_potential": {"lattice_angstrom": [[4.319, 4.319, 0.0], [-8.638, 4.319, 0.0], [-3.484, -0.43, 40.175]], "species": ["Hf", "Hf", "Hf", "Hf", "Hf", "Hf", "As", "As", "As", "Hf", "Hf", "Hf", "Hf", "Hf", "As", "Hf", "As", "In", "In", "In", "As", "As", "In", "In", "In", "As", "As", "As", "In", "In", "In", "As", "As", "As", "In", "In", "In", "As", "As", "As", "In", "In", "In", "As", "As", "As", "In", "In", "In", "As", "As", "As", "In", "In", "In", "As", "As", "As", "In", "In", "In", "Hf", "As", "As", "As", "Hf", "Hf", "Hf", "Hf", "Hf", "As", "Hf", "Hf", "Hf", "Hf", "Hf", "Hf", "Hf", "Hf", "Hf", "Hf", "Hf", "Hf", "Hf", "Hf", "Hf", "Hf", "Hf", "Hf"], "cartesian_positions_angstrom": [[3.74, 4.405, -17.458], [-2.113, 7.472, -17.335], [0.854, 5.891, -17.371], [-3.714, 4.705, -17.266], [-6.534, 6.177, -17.179], [-0.713, 3.05, -17.028], [-1.456, 5.293, -15.873], [-1.762, 1.158, -15.21], [-5.353, 4.606, -15.134], [-3.027, 3.432, -14.577], [0.845, 1.069, -14.604], [-5.332, 7.266, -14.462], [0.399, 4.27, -14.259], [-1.987, 6.801, -13.8], [-4.107, 2.132, -12.408], [-1.588, 1.132, -12.394], [-3.826, 7.998, -12.38], [-1.742, 4.155, -12.012], [1.226, 2.597, -11.914], [-6.403, 3.222, -10.203], [2.147, 4.318, -10.03], [-2.173, 4.924, -9.629], [4.345, 4.256, -8.487], [-4.446, 4.331, -8.417], [0.085, 4.363, -8.351], [-4.346, 6.468, -6.869], [0.003, 2.12, -6.945], [0.025, 6.519, -6.846], [-2.16, 2.16, -5.344], [-2.16, 6.478, -5.344], [2.16, 2.16, -5.344], [-2.16, 4.319, -3.818], [-6.478, 4.319, -3.818], [2.16, 4.319, -3.818], [-4.319, 8.638, -2.29], [0.0, 4.319, -2.29], [-4.319, 4.319, -2.29], [0.0, 2.16, -0.764], [-4.319, 2.16, -0.764], [-4.319, 6.478, -0.764], [-2.16, 6.478, 0.764], [-6.478, 6.478, 0.764], [-2.16, 2.16, 0.764], [-6.478, 4.319, 2.29], [2.16, 4.319, 2.29], [-2.16, 4.319, 2.29], [0.0, 4.319, 3.818], [-4.319, 4.319, 3.818], [0.0, 0.0, 3.818], [-4.319, 2.16, 5.344], [-4.319, 6.478, 5.344], [0.0, 2.16, 5.344], [-6.531, 6.539, 6.852], [-2.153, 2.177, 6.885], [-2.12, 6.581, 6.849], [-1.982, 4.4, 8.348], [2.151, 4.312, 8.414], [-6.535, 4.39, 8.459], [-4.211, 4.916, 9.574], [-0.066, 4.454, 10.166], [-2.968, 7.463, 10.75], [2.674, 3.393, 10.768], [-0.98, 1.537, 11.263], [-4.488, 2.856, 11.239], [-6.586, 5.438, 12.398], [-4.044, 5.452, 12.86], [0.514, 3.13, 12.986], [-2.849, 1.884, 13.075], [4.075, 4.331, 13.429], [-1.642, 7.285, 13.496], [-1.747, 4.324, 13.59], [-6.456, 5.5, 15.218], [-3.724, 3.891, 15.498], [-0.765, 2.406, 15.509], [1.937, 4.153, 15.728], [-3.722, 7.041, 15.791], [-0.777, 5.502, 15.883], [-2.832, 2.049, 17.89], [-5.713, 3.474, 17.86], [0.035, 0.605, 17.851], [-0.061, 3.671, 18.266], [-2.958, 5.11, 18.243], [-5.848, 6.534, 18.171], [-0.62, 5.92, 20.331], [-3.522, 7.331, 20.277], [2.292, 4.467, 20.289], [-2.186, 3.252, 20.681], [-5.061, 4.666, 20.69], [0.764, 1.789, 20.622]]}, "structure_relaxed_in_r2scan": {"lattice_angstrom": [[4.319, 4.319, 0.0], [-8.638, 4.319, 0.0], [-3.437, -0.416, 40.186]], "species": ["Hf", "Hf", "Hf", "Hf", "Hf", "Hf", "As", "As", "As", "Hf", "Hf", "Hf", "Hf", "Hf", "As", "Hf", "As", "In", "In", "In", "As", "As", "In", "In", "In", "As", "As", "As", "In", "In", "In", "As", "As", "As", "In", "In", "In", "As", "As", "As", "In", "In", "In", "As", "As", "As", "In", "In", "In", "As", "As", "As", "In", "In", "In", "As", "As", "As", "In", "In", "In", "Hf", "As", "As", "As", "Hf", "Hf", "Hf", "Hf", "Hf", "As", "Hf", "Hf", "Hf", "Hf", "Hf", "Hf", "Hf", "Hf", "Hf", "Hf", "Hf", "Hf", "Hf", "Hf", "Hf", "Hf", "Hf", "Hf"], "cartesian_positions_angstrom": [[3.78, 4.468, -17.442], [-2.148, 7.515, -17.342], [0.854, 5.898, -17.359], [-3.72, 4.732, -17.265], [-6.526, 6.256, -17.12], [-0.738, 3.096, -17.104], [-1.472, 5.325, -15.854], [-1.732, 1.175, -15.204], [-5.321, 4.608, -15.13], [-2.99, 3.444, -14.534], [0.863, 1.099, -14.597], [-5.276, 7.267, -14.434], [0.444, 4.232, -14.329], [-1.935, 6.837, -13.754], [-4.083, 2.05, -12.406], [-1.571, 1.218, -12.338], [-3.8, 8.074, -12.358], [-1.797, 4.267, -12.06], [1.33, 2.65, -11.986], [-6.476, 3.32, -10.151], [2.101, 4.316, -10.007], [-2.135, 4.968, -9.648], [4.278, 4.197, -8.484], [-4.385, 4.297, -8.482], [0.053, 4.338, -8.326], [-4.352, 6.415, -6.852], [-0.004, 2.085, -6.93], [0.027, 6.512, -6.835], [-2.16, 2.16, -5.344], [-2.16, 6.478, -5.344], [2.16, 2.16, -5.344], [-2.16, 4.319, -3.818], [-6.478, 4.319, -3.818], [2.16, 4.319, -3.818], [-4.319, 8.638, -2.29], [0.0, 4.319, -2.29], [-4.319, 4.319, -2.29], [0.0, 2.16, -0.764], [-4.319, 2.16, -0.764], [-4.319, 6.478, -0.764], [-2.16, 6.478, 0.764], [-6.478, 6.478, 0.764], [-2.16, 2.16, 0.764], [-6.478, 4.319, 2.29], [2.16, 4.319, 2.29], [-2.16, 4.319, 2.29], [0.0, 4.319, 3.818], [-4.319, 4.319, 3.818], [0.0, 0.0, 3.818], [-4.319, 2.16, 5.344], [-4.319, 6.478, 5.344], [0.0, 2.16, 5.344], [-6.533, 6.529, 6.851], [-2.152, 2.164, 6.909], [-2.117, 6.553, 6.873], [-2.0, 4.387, 8.39], [2.192, 4.285, 8.426], [-6.582, 4.365, 8.455], [-4.271, 4.943, 9.557], [-0.047, 4.514, 10.199], [-3.02, 7.474, 10.767], [2.613, 3.338, 10.799], [-1.008, 1.488, 11.236], [-4.45, 2.884, 11.252], [-6.616, 5.457, 12.421], [-4.062, 5.356, 12.707], [0.457, 3.123, 12.988], [-2.811, 1.902, 13.139], [4.06, 4.27, 13.416], [-1.684, 7.234, 13.495], [-1.76, 4.385, 13.593], [-6.461, 5.469, 15.205], [-3.705, 3.926, 15.514], [-0.763, 2.42, 15.546], [1.98, 4.121, 15.792], [-3.71, 7.078, 15.874], [-0.712, 5.512, 15.906], [-2.818, 2.078, 17.906], [-5.707, 3.497, 17.852], [0.053, 0.638, 17.866], [-0.009, 3.692, 18.305], [-2.899, 5.142, 18.244], [-5.795, 6.57, 18.198], [-0.613, 5.961, 20.3], [-3.466, 7.371, 20.248], [2.345, 4.534, 20.335], [-2.192, 3.288, 20.7], [-4.985, 4.704, 20.676], [0.814, 1.823, 20.632]]}}, {"contact_face": "(10-11)", "contact_strains_percent": [6.1, -4.5], "area_angstrom2": 74.6, "formula": "As40Hf44In32", "electron_barrier_eV": -0.49, "hole_barrier_eV": 0.74, "interface_energy_J_per_m2": -0.74, "rough_electron_barriers_at_the_semiconductors_upper_and_lower_faces_from_the_field_in_its_middle_eV": [-0.4, -0.58], "k_mesh": [4, 2, 1], "largest_force_eV_per_angstrom": 0.06, "relaxation_settled": true, "thickest_mixed_layer_angstrom": 3.7, "contact_atoms": 44, "contact_atoms_over_3.6_angstrom_from_the_semiconductors": 16, "structure_from_the_learned_potential": {"lattice_angstrom": [[4.319, 4.319, 0.0], [-8.638, 8.638, 0.0], [-4.205, 4.056, 38.566]], "species": ["Hf", "Hf", "Hf", "Hf", "Hf", "Hf", "Hf", "Hf", "As", "As", "Hf", "Hf", "Hf", "Hf", "Hf", "Hf", "As", "As", "In", "As", "Hf", "As", "Hf", "In", "In", "In", "As", "As", "As", "As", "In", "In", "In", "In", "As", "As", "As", "As", "In", "In", "In", "In", "As", "As", "As", "As", "In", "In", "In", "In", "As", "As", "As", "As", "In", "In", "In", "In", "As", "As", "As", "As", "In", "In", "In", "In", "As", "As", "As", "As", "In", "In", "In", "In", "As", "As", "As", "As", "In", "In", "In", "Hf", "In", "Hf", "Hf", "Hf", "As", "As", "As", "As", "As", "As", "Hf", "Hf", "Hf", "Hf", "Hf", "Hf", "Hf", "Hf", "Hf", "Hf", "Hf", "Hf", "Hf", "Hf", "Hf", "Hf", "Hf", "Hf", "Hf", "Hf", "Hf", "Hf", "Hf", "Hf"], "cartesian_positions_angstrom": [[-2.648, 8.714, -17.74], [-4.73, 6.47, -17.526], [2.603, 5.442, -17.23], [0.537, 3.207, -17.099], [-4.867, 10.847, -17.21], [0.402, 7.712, -17.162], [-1.719, 5.385, -17.182], [-7.14, 8.608, -17.044], [-1.868, 7.643, -15.399], [-6.648, 10.432, -15.186], [-4.577, 8.554, -15.134], [-2.255, 10.539, -15.086], [0.078, 5.743, -14.822], [-1.538, 2.928, -14.679], [-3.629, 5.271, -14.675], [3.66, 3.858, -14.606], [-3.976, 10.445, -12.965], [-4.754, 6.967, -12.891], [1.214, 3.703, -12.845], [0.603, 7.511, -12.797], [-2.134, 8.201, -12.812], [-0.305, 1.409, -12.703], [-6.386, 9.209, -12.707], [-1.61, 5.246, -12.322], [-2.253, 10.822, -10.8], [-2.114, 2.097, -10.796], [2.006, 3.962, -10.009], [-2.135, 8.351, -10.05], [-6.529, 8.953, -9.98], [-2.003, 4.488, -9.798], [4.212, 4.308, -8.471], [-4.328, 8.63, -8.447], [0.002, 8.651, -8.452], [0.106, 4.315, -8.242], [-0.018, 2.101, -6.857], [0.021, 6.531, -6.859], [-4.333, 6.476, -6.912], [-4.307, 10.796, -6.921], [-6.478, 6.478, -5.344], [2.16, 2.16, -5.344], [-2.16, 2.16, -5.344], [-2.16, 6.478, -5.344], [-6.478, 8.638, -3.818], [2.16, 4.319, -3.818], [-2.16, 4.319, -3.818], [-2.16, 8.638, -3.818], [-4.319, 4.319, -2.29], [-4.319, 8.638, -2.29], [4.319, 4.319, -2.29], [0.0, 4.319, -2.29], [-4.319, 6.478, -0.764], [-4.319, 10.797, -0.764], [0.0, 2.16, -0.764], [0.0, 6.478, -0.764], [-2.16, 2.16, 0.764], [-2.16, 6.478, 0.764], [-6.478, 6.478, 0.764], [2.16, 2.16, 0.764], [-2.16, 4.319, 2.29], [-2.16, 8.638, 2.29], [-6.478, 8.638, 2.29], [2.16, 4.319, 2.29], [4.319, 4.319, 3.818], [0.0, 4.319, 3.818], [0.0, 8.638, 3.818], [-4.319, 8.638, 3.818], [0.0, 2.16, 5.344], [0.0, 6.478, 5.344], [-4.319, 6.478, 5.344], [-4.319, 10.797, 5.344], [-6.472, 6.373, 6.848], [2.142, 2.243, 6.83], [2.13, 6.468, 6.935], [-2.178, 6.467, 6.949], [-4.086, 8.646, 8.628], [2.284, 4.284, 8.486], [-6.487, 8.645, 8.353], [-2.784, 3.886, 9.072], [-1.114, 8.772, 8.688], [-0.248, 4.736, 9.899], [-3.632, 11.362, 10.168], [-2.849, 6.518, 9.892], [0.203, 1.627, 11.261], [-5.441, 8.915, 10.954], [-0.204, 7.8, 11.408], [2.305, 3.586, 11.006], [-1.756, 5.464, 12.294], [-5.016, 6.266, 11.529], [-2.449, 1.682, 11.881], [-2.878, 8.392, 11.88], [-5.042, 10.836, 12.979], [-7.151, 8.615, 13.364], [-2.425, 10.397, 13.594], [-1.748, 3.265, 13.943], [0.377, 5.372, 14.02], [-4.641, 8.309, 13.946], [-1.024, 0.33, 14.052], [-3.871, 5.334, 14.187], [-1.698, 7.479, 14.295], [1.235, 2.427, 14.315], [-1.612, 5.22, 16.452], [-3.765, 3.091, 16.388], [-4.794, 10.629, 16.112], [-6.936, 8.446, 16.169], [-3.858, 7.474, 16.65], [-6.062, 5.38, 16.51], [1.515, 4.323, 16.67], [-0.688, 2.156, 16.61], [-1.621, 7.415, 18.808], [-3.743, 5.211, 18.897], [-8.998, 8.356, 18.62], [-6.845, 10.505, 18.599], [-3.821, 9.597, 19.019], [-5.968, 7.427, 19.01], [-2.778, 2.15, 18.976], [-0.631, 4.265, 19.038]]}, "structure_relaxed_in_r2scan": {"lattice_angstrom": [[4.319, 4.319, 0.0], [-8.638, 8.638, 0.0], [-4.153, 4.144, 38.626]], "species": ["Hf", "Hf", "Hf", "Hf", "Hf", "Hf", "Hf", "Hf", "As", "As", "Hf", "Hf", "Hf", "Hf", "Hf", "Hf", "As", "As", "In", "As", "Hf", "As", "Hf", "In", "In", "In", "As", "As", "As", "As", "In", "In", "In", "In", "As", "As", "As", "As", "In", "In", "In", "In", "As", "As", "As", "As", "In", "In", "In", "In", "As", "As", "As", "As", "In", "In", "In", "In", "As", "As", "As", "As", "In", "In", "In", "In", "As", "As", "As", "As", "In", "In", "In", "In", "As", "As", "As", "As", "In", "In", "In", "Hf", "In", "Hf", "Hf", "Hf", "As", "As", "As", "As", "As", "As", "Hf", "Hf", "Hf", "Hf", "Hf", "Hf", "Hf", "Hf", "Hf", "Hf", "Hf", "Hf", "Hf", "Hf", "Hf", "Hf", "Hf", "Hf", "Hf", "Hf", "Hf", "Hf", "Hf", "Hf"], "cartesian_positions_angstrom": [[-2.72, 8.623, -17.748], [-4.775, 6.377, -17.62], [2.552, 5.42, -17.256], [0.529, 3.124, -17.055], [-4.83, 10.825, -17.23], [0.343, 7.687, -17.17], [-1.779, 5.378, -17.165], [-6.999, 8.512, -17.142], [-1.839, 7.65, -15.362], [-6.598, 10.376, -15.2], [-4.551, 8.482, -15.171], [-2.268, 10.53, -15.107], [0.045, 5.721, -14.813], [-1.58, 2.932, -14.693], [-3.659, 5.233, -14.621], [3.703, 4.0, -14.73], [-4.005, 10.441, -13.007], [-4.782, 6.966, -12.911], [1.27, 3.672, -12.895], [0.534, 7.438, -12.72], [-2.173, 8.207, -12.791], [-0.296, 1.432, -12.696], [-6.382, 9.184, -12.755], [-1.64, 5.22, -12.308], [-2.304, 10.818, -10.844], [-2.092, 2.106, -10.802], [2.037, 3.964, -9.997], [-2.142, 8.344, -10.023], [-6.54, 8.952, -9.985], [-1.993, 4.49, -9.768], [4.213, 4.328, -8.468], [-4.347, 8.636, -8.458], [0.008, 8.66, -8.454], [0.133, 4.328, -8.247], [-0.015, 2.113, -6.842], [0.02, 6.542, -6.846], [-4.332, 6.489, -6.9], [-4.309, 10.803, -6.911], [-6.478, 6.478, -5.344], [2.16, 2.16, -5.344], [-2.16, 2.16, -5.344], [-2.16, 6.478, -5.344], [-6.478, 8.638, -3.818], [2.16, 4.319, -3.818], [-2.16, 4.319, -3.818], [-2.16, 8.638, -3.818], [-4.319, 4.319, -2.29], [-4.319, 8.638, -2.29], [4.319, 4.319, -2.29], [0.0, 4.319, -2.29], [-4.319, 6.478, -0.764], [-4.319, 10.797, -0.764], [0.0, 2.16, -0.764], [0.0, 6.478, -0.764], [-2.16, 2.16, 0.764], [-2.16, 6.478, 0.764], [-6.478, 6.478, 0.764], [2.16, 2.16, 0.764], [-2.16, 4.319, 2.29], [-2.16, 8.638, 2.29], [-6.478, 8.638, 2.29], [2.16, 4.319, 2.29], [4.319, 4.319, 3.818], [0.0, 4.319, 3.818], [0.0, 8.638, 3.818], [-4.319, 8.638, 3.818], [0.0, 2.16, 5.344], [0.0, 6.478, 5.344], [-4.319, 6.478, 5.344], [-4.319, 10.797, 5.344], [-6.461, 6.346, 6.875], [2.149, 2.18, 6.861], [2.136, 6.418, 6.956], [-2.183, 6.34, 6.932], [-4.185, 8.706, 8.838], [2.397, 4.235, 8.492], [-6.575, 8.618, 8.399], [-2.903, 3.82, 8.993], [-1.248, 8.6, 8.552], [-0.186, 4.847, 9.641], [-3.821, 11.232, 10.058], [-2.846, 6.357, 9.868], [0.115, 1.751, 11.432], [-5.702, 8.806, 11.149], [-0.34, 7.759, 11.362], [2.229, 3.59, 11.052], [-1.752, 5.412, 12.273], [-5.348, 5.982, 10.797], [-2.518, 1.707, 11.831], [-3.199, 7.922, 12.099], [-5.041, 10.843, 12.976], [-7.244, 8.468, 13.564], [-2.361, 10.312, 13.064], [-1.874, 3.29, 13.966], [0.29, 5.36, 14.024], [-4.716, 8.44, 14.228], [-1.133, 0.369, 14.06], [-3.898, 5.495, 14.097], [-1.68, 7.612, 14.335], [1.289, 2.345, 14.338], [-1.628, 5.275, 16.498], [-3.805, 3.206, 16.41], [-4.833, 10.704, 16.27], [-6.954, 8.525, 16.328], [-3.867, 7.576, 16.843], [-6.094, 5.536, 16.359], [1.473, 4.373, 16.685], [-0.713, 2.222, 16.644], [-1.589, 7.479, 18.849], [-3.753, 5.284, 18.957], [-9.025, 8.411, 18.66], [-6.835, 10.531, 18.661], [-3.802, 9.663, 19.158], [-5.965, 7.458, 19.162], [-2.788, 2.21, 18.999], [-0.591, 4.258, 19.055]]}}, {"contact_face": "(10-10)", "contact_strains_percent": [2.3, -3.1], "area_angstrom2": 111.9, "formula": "As55Hf70In47", "electron_barrier_eV": -0.44, "hole_barrier_eV": 0.69, "interface_energy_J_per_m2": -0.46, "k_mesh": [4, 2, 1], "largest_force_eV_per_angstrom": 0.056, "relaxation_settled": true, "thickest_mixed_layer_angstrom": 3.8, "contact_atoms": 70, "contact_atoms_over_3.6_angstrom_from_the_semiconductors": 32, "structure_from_the_learned_potential": {"lattice_angstrom": [[4.319, 4.319, 0.0], [-12.957, 12.957, 0.0], [1.078, -4.045, 38.683]], "species": ["Hf", "Hf", "Hf", "Hf", "Hf", "Hf", "Hf", "As", "Hf", "Hf", "Hf", "Hf", "Hf", "Hf", "As", "Hf", "Hf", "Hf", "As", "Hf", "Hf", "As", "Hf", "As", "In", "As", "Hf", "Hf", "In", "Hf", "In", "In", "In", "As", "As", "As", "As", "As", "As", "In", "In", "In", "In", "In", "In", "As", "As", "As", "As", "As", "As", "In", "In", "In", "In", "In", "In", "As", "As", "As", "As", "As", "As", "In", "In", "In", "In", "In", "In", "As", "As", "As", "As", "As", "As", "In", "In", "In", "In", "In", "In", "As", "As", "As", "As", "As", "As", "In", "In", "In", "In", "In", "In", "As", "As", "As", "As", "As", "As", "In", "In", "In", "In", "In", "In", "As", "As", "As", "As", "As", "As", "In", "In", "In", "In", "Hf", "In", "Hf", "In", "As", "As", "As", "As", "Hf", "Hf", "Hf", "Hf", "As", "Hf", "As", "As", "Hf", "Hf", "Hf", "Hf", "Hf", "Hf", "Hf", "Hf", "Hf", "Hf", "Hf", "Hf", "Hf", "Hf", "Hf", "Hf", "Hf", "Hf", "Hf", "Hf", "Hf", "Hf", "Hf", "Hf", "Hf", "Hf", "Hf", "Hf", "Hf", "Hf", "Hf", "Hf", "Hf", "Hf", "Hf", "Hf", "Hf", "Hf", "Hf", "Hf", "Hf"], "cartesian_positions_angstrom": [[-9.258, 10.509, -16.99], [-7.968, 15.258, -16.91], [-3.027, 9.164, -16.836], [-4.045, 4.276, -16.632], [-1.085, 3.586, -16.524], [1.984, 2.956, -16.576], [-6.151, 9.783, -16.596], [-6.552, 7.186, -15.424], [-0.686, 6.187, -14.937], [-7.718, 12.466, -15.135], [-11.061, 13.198, -15.004], [2.655, 5.409, -14.778], [-3.712, 7.146, -14.768], [-4.492, 13.111, -14.759], [-6.552, 14.831, -14.611], [-1.425, 9.082, -14.257], [-4.187, 10.261, -14.081], [-9.208, 15.389, -14.043], [-6.761, 10.24, -13.97], [0.616, 3.142, -13.805], [-2.844, 3.977, -13.735], [0.737, 5.695, -12.734], [-6.059, 7.885, -12.741], [-9.095, 12.91, -12.855], [0.39, 0.395, -12.453], [-4.266, 5.878, -12.353], [-1.719, 6.578, -11.972], [-10.806, 10.867, -11.911], [-4.695, 12.614, -11.897], [-7.492, 11.118, -11.658], [-3.143, 9.443, -11.657], [-10.452, 15.31, -11.323], [-1.449, 2.185, -11.213], [-6.602, 8.911, -10.24], [-1.982, 4.508, -10.137], [-6.657, 13.157, -10.024], [-10.817, 12.87, -10.026], [-2.174, 8.015, -9.741], [2.291, 4.4, -9.68], [-4.185, 4.347, -8.526], [-4.383, 12.948, -8.484], [-4.482, 8.604, -8.425], [0.031, 4.391, -8.353], [-8.758, 12.921, -8.328], [-12.81, 12.958, -8.267], [-8.637, 10.738, -6.882], [-8.625, 15.082, -6.841], [-4.356, 6.447, -6.913], [-4.332, 10.794, -6.947], [0.018, 2.21, -6.856], [0.011, 6.562, -6.886], [-2.16, 10.797, -5.344], [-6.478, 10.797, -5.344], [2.16, 6.478, -5.344], [-2.16, 6.478, -5.344], [-10.797, 10.797, -5.344], [2.16, 2.16, -5.344], [-6.478, 8.638, -3.818], [-6.478, 12.957, -3.818], [-2.16, 4.319, -3.818], [-2.16, 8.638, -3.818], [-10.797, 12.957, -3.818], [2.16, 4.319, -3.818], [0.0, 8.638, -2.29], [-4.319, 8.638, -2.29], [-8.638, 17.276, -2.29], [0.0, 4.319, -2.29], [-4.319, 12.957, -2.29], [-8.638, 12.957, -2.29], [-4.319, 6.478, -0.764], [-4.319, 10.797, -0.764], [0.0, 2.16, -0.764], [0.0, 6.478, -0.764], [-8.638, 10.797, -0.764], [-8.638, 15.116, -0.764], [2.16, 6.478, 0.764], [-2.16, 6.478, 0.764], [-10.797, 10.797, 0.764], [2.16, 2.16, 0.764], [-2.16, 10.797, 0.764], [-6.478, 10.797, 0.764], [-2.16, 4.319, 2.29], [-2.16, 8.638, 2.29], [-10.797, 12.957, 2.29], [2.16, 4.319, 2.29], [-6.478, 8.638, 2.29], [-6.478, 12.957, 2.29], [-8.638, 17.276, 3.818], [0.0, 4.319, 3.818], [-4.319, 12.957, 3.818], [-8.638, 12.957, 3.818], [0.0, 8.638, 3.818], [-4.319, 8.638, 3.818], [0.0, 2.16, 5.344], [0.0, 6.478, 5.344], [-8.638, 10.797, 5.344], [-8.638, 15.116, 5.344], [-4.319, 6.478, 5.344], [-4.319, 10.797, 5.344], [-10.777, 10.965, 6.849], [2.161, 2.168, 6.863], [-2.174, 10.792, 6.835], [-6.487, 10.843, 6.84], [2.197, 6.415, 6.871], [-2.181, 6.35, 6.859], [-2.354, 8.561, 8.275], [-6.64, 8.647, 8.347], [-6.506, 13.064, 8.299], [-10.909, 13.066, 8.48], [2.666, 4.354, 8.575], [-2.241, 4.15, 8.618], [-8.633, 13.769, 9.72], [-4.496, 8.52, 9.826], [-0.338, 8.154, 9.842], [-8.78, 8.82, 9.963], [2.167, 6.27, 10.375], [1.16, 3.058, 10.576], [-12.688, 12.91, 10.667], [-0.965, 5.403, 10.817], [-4.142, 5.977, 11.336], [-10.277, 12.006, 11.541], [-3.42, 10.574, 11.634], [-6.871, 11.24, 11.582], [-6.312, 13.75, 12.412], [-9.457, 14.487, 12.501], [-7.376, 8.804, 12.586], [-4.134, 8.229, 12.745], [-2.526, 2.578, 12.992], [2.791, 4.382, 13.132], [0.847, 2.013, 13.15], [-1.526, 7.519, 13.163], [-2.848, 5.204, 13.543], [-1.649, 10.167, 13.544], [0.013, 4.672, 13.567], [-8.546, 11.667, 13.62], [-11.723, 12.337, 13.787], [-5.216, 10.987, 13.627], [-7.793, 14.087, 15.281], [-0.989, 2.282, 15.342], [-9.052, 9.172, 15.26], [0.181, 7.251, 15.351], [-5.924, 8.494, 15.304], [-10.75, 14.847, 15.468], [-2.862, 7.844, 15.531], [-4.917, 5.699, 16.39], [-1.856, 5.06, 16.44], [-3.699, 10.672, 16.224], [-9.958, 11.979, 16.39], [-6.863, 11.312, 16.286], [-8.639, 16.874, 16.538], [1.169, 4.532, 16.459], [-1.235, 7.554, 18.204], [-2.486, 2.662, 18.205], [-4.394, 8.219, 18.124], [-6.271, 13.789, 18.147], [-7.502, 8.817, 18.084], [-9.311, 14.402, 18.243], [0.576, 2.063, 18.211], [-2.216, 10.32, 19.063], [-3.487, 5.47, 19.212], [-5.329, 11.008, 19.011], [-11.467, 12.223, 19.284], [-8.407, 11.634, 19.128], [2.748, 4.204, 19.261], [-0.32, 4.814, 19.213], [-2.888, 7.922, 21.071], [0.314, 7.254, 20.953], [-5.909, 8.49, 20.709], [-7.719, 14.042, 21.123], [-8.999, 9.156, 20.845], [-10.793, 14.685, 21.111], [-0.905, 2.369, 21.022]]}, "structure_relaxed_in_r2scan": {"lattice_angstrom": [[4.319, 4.319, 0.0], [-12.957, 12.957, 0.0], [1.038, -4.017, 38.66]], "species": ["Hf", "Hf", "Hf", "Hf", "Hf", "Hf", "Hf", "As", "Hf", "Hf", "Hf", "Hf", "Hf", "Hf", "As", "Hf", "Hf", "Hf", "As", "Hf", "Hf", "As", "Hf", "As", "In", "As", "Hf", "Hf", "In", "Hf", "In", "In", "In", "As", "As", "As", "As", "As", "As", "In", "In", "In", "In", "In", "In", "As", "As", "As", "As", "As", "As", "In", "In", "In", "In", "In", "In", "As", "As", "As", "As", "As", "As", "In", "In", "In", "In", "In", "In", "As", "As", "As", "As", "As", "As", "In", "In", "In", "In", "In", "In", "As", "As", "As", "As", "As", "As", "In", "In", "In", "In", "In", "In", "As", "As", "As", "As", "As", "As", "In", "In", "In", "In", "In", "In", "As", "As", "As", "As", "As", "As", "In", "In", "In", "In", "Hf", "In", "Hf", "In", "As", "As", "As", "As", "Hf", "Hf", "Hf", "Hf", "As", "Hf", "As", "As", "Hf", "Hf", "Hf", "Hf", "Hf", "Hf", "Hf", "Hf", "Hf", "Hf", "Hf", "Hf", "Hf", "Hf", "Hf", "Hf", "Hf", "Hf", "Hf", "Hf", "Hf", "Hf", "Hf", "Hf", "Hf", "Hf", "Hf", "Hf", "Hf", "Hf", "Hf", "Hf", "Hf", "Hf", "Hf", "Hf", "Hf", "Hf", "Hf", "Hf", "Hf"], "cartesian_positions_angstrom": [[-9.245, 10.462, -16.954], [-7.956, 15.151, -16.833], [-3.039, 9.116, -16.801], [-3.937, 4.28, -16.573], [-1.04, 3.573, -16.536], [2.056, 2.913, -16.528], [-6.131, 9.731, -16.572], [-6.549, 7.124, -15.414], [-0.704, 6.162, -14.909], [-7.766, 12.454, -15.1], [-11.001, 13.142, -15.022], [2.698, 5.417, -14.703], [-3.734, 7.17, -14.633], [-4.606, 12.96, -14.802], [-6.55, 14.792, -14.506], [-1.389, 9.069, -14.265], [-4.236, 10.168, -14.087], [-9.172, 15.367, -13.919], [-6.865, 10.199, -14.019], [0.663, 3.096, -13.802], [-2.872, 3.974, -13.633], [0.713, 5.641, -12.714], [-6.15, 7.888, -12.766], [-9.11, 12.868, -12.817], [0.543, 0.391, -12.392], [-4.33, 5.927, -12.254], [-1.692, 6.653, -11.975], [-10.74, 10.843, -11.836], [-4.72, 12.424, -11.955], [-7.457, 11.038, -11.663], [-3.047, 9.51, -11.666], [-10.408, 15.396, -11.256], [-1.387, 2.235, -11.332], [-6.612, 8.901, -10.187], [-2.034, 4.529, -10.203], [-6.604, 13.118, -10.013], [-10.84, 12.903, -9.978], [-2.206, 8.047, -9.719], [2.288, 4.514, -9.685], [-4.215, 4.385, -8.556], [-4.374, 12.936, -8.472], [-4.482, 8.617, -8.434], [-0.004, 4.437, -8.404], [-8.71, 12.914, -8.358], [-12.842, 12.982, -8.247], [-8.643, 10.74, -6.874], [-8.632, 15.085, -6.839], [-4.352, 6.462, -6.897], [-4.33, 10.788, -6.915], [0.017, 2.255, -6.852], [0.008, 6.589, -6.881], [-2.16, 10.797, -5.344], [-6.478, 10.797, -5.344], [2.16, 6.478, -5.344], [-2.16, 6.478, -5.344], [-10.797, 10.797, -5.344], [2.16, 2.16, -5.344], [-6.478, 8.638, -3.818], [-6.478, 12.957, -3.818], [-2.16, 4.319, -3.818], [-2.16, 8.638, -3.818], [-10.797, 12.957, -3.818], [2.16, 4.319, -3.818], [0.0, 8.638, -2.29], [-4.319, 8.638, -2.29], [-8.638, 17.276, -2.29], [0.0, 4.319, -2.29], [-4.319, 12.957, -2.29], [-8.638, 12.957, -2.29], [-4.319, 6.478, -0.764], [-4.319, 10.797, -0.764], [0.0, 2.16, -0.764], [0.0, 6.478, -0.764], [-8.638, 10.797, -0.764], [-8.638, 15.116, -0.764], [2.16, 6.478, 0.764], [-2.16, 6.478, 0.764], [-10.797, 10.797, 0.764], [2.16, 2.16, 0.764], [-2.16, 10.797, 0.764], [-6.478, 10.797, 0.764], [-2.16, 4.319, 2.29], [-2.16, 8.638, 2.29], [-10.797, 12.957, 2.29], [2.16, 4.319, 2.29], [-6.478, 8.638, 2.29], [-6.478, 12.957, 2.29], [-8.638, 17.276, 3.818], [0.0, 4.319, 3.818], [-4.319, 12.957, 3.818], [-8.638, 12.957, 3.818], [0.0, 8.638, 3.818], [-4.319, 8.638, 3.818], [0.0, 2.16, 5.344], [0.0, 6.478, 5.344], [-8.638, 10.797, 5.344], [-8.638, 15.116, 5.344], [-4.319, 6.478, 5.344], [-4.319, 10.797, 5.344], [-10.778, 10.936, 6.868], [2.156, 2.141, 6.894], [-2.171, 10.748, 6.853], [-6.486, 10.811, 6.838], [2.186, 6.408, 6.871], [-2.189, 6.38, 6.905], [-2.437, 8.574, 8.342], [-6.695, 8.631, 8.31], [-6.488, 13.021, 8.279], [-10.854, 13.035, 8.497], [2.594, 4.351, 8.545], [-2.246, 4.146, 8.593], [-8.555, 13.666, 9.787], [-4.657, 8.521, 9.926], [-0.338, 8.131, 9.818], [-8.804, 8.81, 9.985], [2.151, 6.211, 10.384], [1.068, 3.11, 10.544], [-12.629, 13.026, 10.685], [-1.078, 5.441, 10.873], [-3.956, 5.898, 11.33], [-10.32, 12.021, 11.648], [-3.268, 10.617, 11.646], [-6.781, 11.274, 11.625], [-6.163, 13.765, 12.515], [-9.418, 14.529, 12.488], [-7.365, 8.836, 12.592], [-3.992, 8.219, 12.694], [-2.486, 2.605, 13.031], [2.744, 4.374, 13.021], [0.837, 1.985, 13.125], [-1.432, 7.51, 13.201], [-2.808, 5.206, 13.671], [-1.563, 10.171, 13.583], [-0.012, 4.646, 13.609], [-8.492, 11.712, 13.633], [-11.773, 12.384, 13.892], [-5.093, 10.98, 13.66], [-7.748, 14.137, 15.359], [-0.938, 2.154, 15.343], [-8.982, 9.195, 15.284], [0.188, 7.222, 15.427], [-5.863, 8.486, 15.328], [-10.643, 15.032, 15.377], [-2.848, 7.86, 15.551], [-4.89, 5.694, 16.44], [-1.836, 5.038, 16.513], [-3.654, 10.692, 16.267], [-9.926, 12.011, 16.405], [-6.815, 11.328, 16.268], [-8.581, 16.828, 16.662], [1.182, 4.545, 16.564], [-1.224, 7.547, 18.234], [-2.454, 2.652, 18.289], [-4.37, 8.211, 18.114], [-6.206, 13.814, 18.125], [-7.444, 8.842, 18.062], [-9.292, 14.397, 18.311], [0.628, 2.04, 18.264], [-2.207, 10.314, 19.073], [-3.474, 5.443, 19.213], [-5.286, 11.004, 18.976], [-11.425, 12.193, 19.359], [-8.338, 11.646, 19.134], [2.781, 4.196, 19.32], [-0.287, 4.809, 19.23], [-2.863, 7.916, 20.994], [0.304, 7.25, 20.964], [-5.903, 8.518, 20.715], [-7.688, 14.029, 21.184], [-9.023, 9.163, 20.809], [-10.766, 14.688, 21.141], [-0.833, 2.4, 21.02]]}}, {"contact_face": "(10-10)", "contact_strains_percent": [0.9, -4.5], "area_angstrom2": 93.3, "formula": "As46Hf62In39", "electron_barrier_eV": -0.57, "hole_barrier_eV": 0.82, "interface_energy_J_per_m2": -0.46, "k_mesh": [4, 2, 1], "largest_force_eV_per_angstrom": 0.063, "relaxation_settled": true, "thickest_mixed_layer_angstrom": 2.6, "contact_atoms": 62, "contact_atoms_over_3.6_angstrom_from_the_semiconductors": 31, "structure_from_the_learned_potential": {"lattice_angstrom": [[4.319, 4.319, 0.0], [-12.957, 8.638, 0.0], [-5.821, 3.505, 39.403]], "species": ["Hf", "Hf", "Hf", "Hf", "Hf", "Hf", "Hf", "Hf", "Hf", "Hf", "Hf", "Hf", "As", "Hf", "Hf", "Hf", "Hf", "As", "As", "As", "As", "In", "Hf", "Hf", "Hf", "As", "In", "In", "In", "In", "As", "As", "As", "As", "As", "In", "In", "In", "In", "In", "As", "As", "As", "As", "As", "In", "In", "In", "In", "In", "As", "As", "As", "As", "As", "In", "In", "In", "In", "In", "As", "As", "As", "As", "As", "In", "In", "In", "In", "In", "As", "As", "As", "As", "As", "In", "In", "In", "In", "In", "As", "As", "As", "As", "As", "In", "In", "In", "In", "In", "As", "As", "As", "As", "As", "In", "In", "In", "In", "Hf", "Hf", "Hf", "As", "As", "As", "As", "Hf", "Hf", "Hf", "Hf", "As", "Hf", "Hf", "Hf", "Hf", "Hf", "Hf", "Hf", "Hf", "Hf", "Hf", "Hf", "Hf", "Hf", "Hf", "Hf", "Hf", "Hf", "Hf", "Hf", "Hf", "Hf", "Hf", "Hf", "Hf", "Hf", "Hf", "Hf", "Hf", "Hf", "Hf", "Hf", "Hf", "Hf", "Hf", "Hf", "Hf"], "cartesian_positions_angstrom": [[-1.206, 2.664, -17.047], [-10.631, 7.689, -17.019], [-8.471, 9.891, -16.991], [-4.787, 6.357, -16.949], [-2.557, 8.528, -16.836], [0.89, 4.806, -16.344], [-7.744, 7.039, -16.044], [-4.019, 3.44, -15.931], [3.816, 4.098, -15.767], [-5.612, 9.275, -15.711], [-11.188, 10.408, -15.663], [-1.988, 5.655, -15.617], [-3.75, 7.591, -14.542], [-1.079, 2.644, -14.19], [-10.075, 7.817, -14.108], [-5.556, 5.564, -14.087], [-8.166, 10.24, -14.013], [1.541, 3.783, -13.88], [-7.081, 7.809, -13.656], [-3.205, 4.309, -13.523], [-12.415, 9.051, -13.399], [0.094, 6.024, -13.308], [-5.264, 9.37, -12.545], [-10.677, 10.619, -12.052], [-2.542, 6.422, -12.04], [-7.032, 4.768, -11.918], [-8.871, 7.983, -11.45], [-1.79, 2.033, -11.349], [-7.581, 11.22, -11.325], [-5.216, 6.444, -10.851], [2.191, 4.019, -10.119], [-2.054, 4.439, -10.148], [-6.392, 8.784, -10.061], [-11.048, 9.028, -9.864], [-2.072, 7.986, -9.799], [0.043, 4.342, -8.535], [-4.054, 4.285, -8.442], [-4.252, 8.603, -8.323], [-8.754, 8.673, -8.389], [4.075, 4.37, -8.298], [-0.024, 2.242, -6.879], [-8.627, 6.499, -6.911], [-8.625, 10.806, -6.874], [0.023, 6.455, -6.911], [-4.332, 6.419, -6.868], [-6.478, 10.797, -5.344], [-2.16, 6.478, -5.344], [-6.478, 6.478, -5.344], [2.16, 2.16, -5.344], [-2.16, 2.16, -5.344], [-10.797, 8.638, -3.818], [-6.478, 4.319, -3.818], [-6.478, 8.638, -3.818], [2.16, 4.319, -3.818], [-2.16, 4.319, -3.818], [-4.319, 8.638, -2.29], [0.0, 4.319, -2.29], [-4.319, 4.319, -2.29], [-8.638, 8.638, -2.29], [0.0, 0.0, -2.29], [-8.638, 6.478, -0.764], [0.0, 6.478, -0.764], [-4.319, 6.478, -0.764], [-8.638, 10.797, -0.764], [0.0, 2.16, -0.764], [-2.16, 6.478, 0.764], [2.16, 2.16, 0.764], [-2.16, 2.16, 0.764], [-6.478, 6.478, 0.764], [-6.478, 10.797, 0.764], [-6.478, 4.319, 2.29], [2.16, 4.319, 2.29], [-2.16, 4.319, 2.29], [-6.478, 8.638, 2.29], [-10.797, 8.638, 2.29], [0.0, 4.319, 3.818], [-8.638, 8.638, 3.818], [0.0, 0.0, 3.818], [-4.319, 4.319, 3.818], [-4.319, 8.638, 3.818], [0.0, 6.478, 5.344], [-8.638, 10.797, 5.344], [0.0, 2.16, 5.344], [-4.319, 6.478, 5.344], [-8.638, 6.478, 5.344], [2.18, 2.172, 6.886], [-6.489, 6.702, 6.864], [-6.494, 10.83, 6.882], [-2.173, 1.983, 6.798], [-2.142, 6.443, 6.837], [-6.422, 4.414, 8.177], [-2.159, 4.136, 8.311], [-11.149, 8.655, 8.417], [2.433, 4.344, 8.605], [-6.31, 8.782, 8.632], [0.133, 3.533, 9.547], [-8.858, 8.472, 9.677], [-4.382, 5.094, 9.626], [-3.737, 8.142, 10.091], [0.072, 0.252, 10.6], [-2.565, 3.054, 10.885], [-6.33, 8.84, 11.441], [-10.66, 10.018, 11.59], [-1.166, 5.248, 11.674], [-6.709, 6.191, 11.68], [-7.496, 11.16, 12.022], [-5.458, 3.745, 12.24], [-3.698, 6.176, 12.278], [-9.149, 7.678, 12.463], [0.354, 3.0, 12.5], [2.583, 5.4, 12.524], [-3.891, 9.098, 13.539], [-2.412, 3.688, 13.897], [-9.663, 10.88, 13.91], [-11.812, 8.853, 13.928], [-0.143, 5.775, 14.111], [-6.083, 7.129, 14.124], [-6.651, 10.12, 14.528], [-5.24, 4.308, 15.167], [-3.109, 6.527, 15.174], [2.704, 5.098, 15.209], [-8.949, 8.015, 15.274], [0.51, 2.964, 15.364], [-4.959, 8.415, 16.721], [-8.382, 11.84, 16.635], [-3.419, 2.565, 16.835], [-7.07, 6.123, 16.883], [-10.649, 9.801, 16.918], [-1.351, 4.775, 16.869], [-2.064, 7.612, 17.971], [-9.929, 6.899, 17.954], [-0.565, 1.844, 17.984], [-4.195, 5.48, 17.948], [-7.757, 9.049, 17.91], [1.609, 4.038, 17.991], [-3.84, 9.418, 19.694], [-11.722, 8.687, 19.706], [-2.388, 3.665, 19.661], [-6.001, 7.24, 19.648], [-9.512, 10.872, 19.653], [-0.251, 5.827, 19.642], [-5.247, 4.345, 20.751], [-8.858, 8.022, 20.727], [0.52, 2.981, 20.734], [-3.224, 6.619, 20.926], [-6.642, 10.051, 20.91], [2.672, 5.049, 20.762]]}, "structure_relaxed_in_r2scan": {"lattice_angstrom": [[4.319, 4.319, 0.0], [-12.957, 8.638, 0.0], [-5.86, 3.529, 39.4]], "species": ["Hf", "Hf", "Hf", "Hf", "Hf", "Hf", "Hf", "Hf", "Hf", "Hf", "Hf", "Hf", "As", "Hf", "Hf", "Hf", "Hf", "As", "As", "As", "As", "In", "Hf", "Hf", "Hf", "As", "In", "In", "In", "In", "As", "As", "As", "As", "As", "In", "In", "In", "In", "In", "As", "As", "As", "As", "As", "In", "In", "In", "In", "In", "As", "As", "As", "As", "As", "In", "In", "In", "In", "In", "As", "As", "As", "As", "As", "In", "In", "In", "In", "In", "As", "As", "As", "As", "As", "In", "In", "In", "In", "In", "As", "As", "As", "As", "As", "In", "In", "In", "In", "In", "As", "As", "As", "As", "As", "In", "In", "In", "In", "Hf", "Hf", "Hf", "As", "As", "As", "As", "Hf", "Hf", "Hf", "Hf", "As", "Hf", "Hf", "Hf", "Hf", "Hf", "Hf", "Hf", "Hf", "Hf", "Hf", "Hf", "Hf", "Hf", "Hf", "Hf", "Hf", "Hf", "Hf", "Hf", "Hf", "Hf", "Hf", "Hf", "Hf", "Hf", "Hf", "Hf", "Hf", "Hf", "Hf", "Hf", "Hf", "Hf", "Hf", "Hf", "Hf"], "cartesian_positions_angstrom": [[-1.206, 2.677, -17.064], [-10.618, 7.688, -17.046], [-8.42, 9.851, -16.995], [-4.772, 6.339, -16.97], [-2.549, 8.516, -16.912], [0.917, 4.8, -16.312], [-7.749, 7.044, -16.09], [-3.994, 3.42, -15.97], [3.891, 4.074, -15.789], [-5.552, 9.236, -15.744], [-11.137, 10.435, -15.687], [-1.982, 5.66, -15.679], [-3.733, 7.58, -14.574], [-1.103, 2.519, -14.208], [-10.057, 7.818, -14.148], [-5.544, 5.518, -14.131], [-8.089, 10.188, -14.009], [1.684, 3.88, -13.866], [-7.03, 7.774, -13.694], [-3.14, 4.271, -13.552], [-12.305, 9.093, -13.416], [0.022, 6.009, -13.364], [-5.233, 9.383, -12.58], [-10.64, 10.665, -12.061], [-2.526, 6.353, -12.006], [-7.003, 4.714, -11.895], [-8.865, 7.952, -11.497], [-1.874, 2.058, -11.388], [-7.557, 11.205, -11.349], [-5.245, 6.531, -10.918], [2.188, 4.052, -10.104], [-2.12, 4.384, -10.102], [-6.429, 8.789, -10.021], [-11.011, 8.989, -9.878], [-2.147, 7.957, -9.747], [0.026, 4.347, -8.547], [-4.152, 4.29, -8.449], [-4.301, 8.621, -8.31], [-8.746, 8.7, -8.391], [4.102, 4.388, -8.32], [-0.024, 2.244, -6.864], [-8.634, 6.52, -6.894], [-8.632, 10.833, -6.861], [0.018, 6.451, -6.896], [-4.335, 6.43, -6.851], [-6.478, 10.797, -5.344], [-2.16, 6.478, -5.344], [-6.478, 6.478, -5.344], [2.16, 2.16, -5.344], [-2.16, 2.16, -5.344], [-10.797, 8.638, -3.818], [-6.478, 4.319, -3.818], [-6.478, 8.638, -3.818], [2.16, 4.319, -3.818], [-2.16, 4.319, -3.818], [-4.319, 8.638, -2.29], [0.0, 4.319, -2.29], [-4.319, 4.319, -2.29], [-8.638, 8.638, -2.29], [0.0, 0.0, -2.29], [-8.638, 6.478, -0.764], [0.0, 6.478, -0.764], [-4.319, 6.478, -0.764], [-8.638, 10.797, -0.764], [0.0, 2.16, -0.764], [-2.16, 6.478, 0.764], [2.16, 2.16, 0.764], [-2.16, 2.16, 0.764], [-6.478, 6.478, 0.764], [-6.478, 10.797, 0.764], [-6.478, 4.319, 2.29], [2.16, 4.319, 2.29], [-2.16, 4.319, 2.29], [-6.478, 8.638, 2.29], [-10.797, 8.638, 2.29], [0.0, 4.319, 3.818], [-8.638, 8.638, 3.818], [0.0, 0.0, 3.818], [-4.319, 4.319, 3.818], [-4.319, 8.638, 3.818], [0.0, 6.478, 5.344], [-8.638, 10.797, 5.344], [0.0, 2.16, 5.344], [-4.319, 6.478, 5.344], [-8.638, 6.478, 5.344], [2.188, 2.162, 6.903], [-6.492, 6.66, 6.878], [-6.501, 10.82, 6.892], [-2.177, 2.006, 6.834], [-2.14, 6.46, 6.876], [-6.399, 4.41, 8.236], [-2.15, 4.166, 8.302], [-11.124, 8.646, 8.403], [2.414, 4.33, 8.597], [-6.349, 8.741, 8.564], [0.109, 3.532, 9.543], [-8.828, 8.352, 9.657], [-4.325, 5.076, 9.684], [-3.69, 8.235, 10.201], [0.088, 0.201, 10.609], [-2.501, 3.015, 11.009], [-6.296, 8.808, 11.415], [-10.7, 9.978, 11.589], [-1.113, 5.291, 11.676], [-6.63, 6.201, 11.699], [-7.495, 11.114, 11.98], [-5.414, 3.75, 12.295], [-3.651, 6.168, 12.306], [-9.12, 7.744, 12.492], [0.302, 2.981, 12.492], [2.603, 5.214, 12.577], [-3.881, 9.146, 13.56], [-2.355, 3.67, 13.951], [-9.68, 10.921, 13.86], [-11.813, 8.826, 13.911], [-0.071, 5.785, 14.124], [-6.026, 7.162, 14.152], [-6.649, 10.111, 14.467], [-5.209, 4.359, 15.199], [-3.066, 6.56, 15.196], [2.719, 5.145, 15.306], [-8.995, 8.037, 15.288], [0.558, 2.956, 15.378], [-4.976, 8.456, 16.774], [-8.369, 11.828, 16.586], [-3.424, 2.589, 16.926], [-7.081, 6.144, 16.905], [-10.66, 9.81, 16.973], [-1.322, 4.779, 16.922], [-2.047, 7.648, 17.942], [-9.942, 6.929, 17.926], [-0.579, 1.852, 17.991], [-4.186, 5.53, 17.915], [-7.773, 9.073, 17.891], [1.629, 4.06, 17.981], [-3.846, 9.431, 19.707], [-11.726, 8.679, 19.698], [-2.389, 3.69, 19.679], [-6.002, 7.254, 19.662], [-9.502, 10.885, 19.678], [-0.268, 5.839, 19.667], [-5.254, 4.381, 20.68], [-8.865, 8.032, 20.668], [0.527, 2.964, 20.667], [-3.207, 6.632, 20.878], [-6.643, 10.065, 20.826], [2.661, 5.065, 20.698]]}}], "notes_on_the_results": {"notes": ["in cells 1, 2, 3 and 4 the two interfaces together are rich in the semiconductor's anions, as the search could choose among a face's endings and add atoms; a real contact with fewer to draw on could have another barrier", "the chemical potentials given are in the middle of the range that the two crystals allow; the search could add or remove atoms at those, as if from a reservoir, and the interface energy includes what that gained; had the two crystals been their only source, with pure elements left over, the same cells would give about −0.3 J/m², or less if those elements reacted in turn", "at electron barriers under 0.11 eV the Fermi level is inside r²SCAN's own conduction band, whose electrons may hold the barrier up", "in all of its cells the two crystals have mixed, so the interface isn't abrupt: the barrier there is that of the mixed layer found, and not of the contact's own crystal and face, and the interface energy includes the heat of that reaction, as far as this thin cell and short search let it go"]}, "run_times": ["structure search with the learned potential PET-MAD, 7 runs (89 to 175 atoms): 517 to 880 s each on 16 vCPUs (AMD EPYC, Intel Xeon).", "r²SCAN relaxation in our DFT code, 3 runs (89 to 147 atoms): 121 to 471 s each on 16 vCPUs (AMD EPYC).", "r²SCAN single point in our DFT code (89 atoms): 1,458 s on 16 vCPUs (AMD EPYC).", "r²SCAN single point in our DFT code (116 atoms): 141 s on 16 vCPUs (Intel Xeon).", "r²SCAN relaxation in our DFT code (172 atoms): 625 s on 60 vCPUs (AMD EPYC).", "r²SCAN single point in our DFT code, 2 runs (147 to 172 atoms): 173 to 177 s each on 60 vCPUs (AMD EPYC)."]}